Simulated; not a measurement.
{"formula": "CdGa4Bi4S", "space_group": "R3m", "property": "orbital make-up of the electronic states", "method": {"name": "r²SCAN+rVV10, with Löwdin's projections of the states", "program": "our DFT code", "known_error": "In our tests on 61 crystals, our DFT code and VASP agreed within 0.05 eV on a centre and 1 point on a share nine times in ten, but another choice of orbitals often changes a share by 10 to 60% of itself, and typically moves a centre by 0.1 eV, or by 0.3 for an early metal's d and 0.7 for a metal's p."}, "notes": ["Our DFT code projects the states on free atoms' orbitals, made orthogonal by Löwdin's method, and our own script averages over energy, so counts and shares are approximate.", "A shell's centre is the mean energy of the middle 80% of its filled states, over all its element's atoms, and its marks are the means around their 10% and 90% points. Its count includes its share of the bonds, so a formally empty shell has one too.", "In our tests against measurement (in arXiv:1505.05245 and arXiv:2007.11150), r²SCAN put the d states of Zn and Cd 1.6 to 3.2 eV too high.", "Energies are from the Fermi level, and states are counted down to −17 eV. A shell may have gaps between its marks, so its centre is a mean and needn't be a level. Weight in a distant band can pull a mark far out, and the centre too.", "Densities of states are of both spins, and are converged to about 5%, except beside narrow peaks and in dips. Those at the Fermi level are averaged over about 0.1 eV, so beside a steep edge they take in its tail.", "The rest of the states lies in shells that aren't named, such as most elements' outer s, or in no orbital, as between the atoms. Most metals' empty p shells aren't projected on, so their neighbours' counts and shares take in part of that weight.", "These states are calculated without spin–orbit coupling, which would split Bi 6p."], "caution": "The crystal's structure or ground state is in some doubt; see the notes after the results.", "structure": {"cell": {"a": 4.414, "c": 53.722}, "sites": [["Cd", "3a", 0, 0, 0], ["Ga", "3a", 0, 0, 0.1946], ["Ga", "3a", 0, 0, 0.3915], ["Ga", "3a", 0, 0, 0.5962], ["Ga", "3a", 0, 0, 0.7929], ["Bi", "3a", 0, 0, 0.1436], ["Bi", "3a", 0, 0, 0.5453], ["Bi", "3a", 0, 0, 0.742], ["Bi", "3a", 0, 0, 0.9468], ["S", "3a", 0, 0, 0.3483]], "relaxed_in": "r²SCAN+rVV10", "starting_structure": "a calculated one, made by putting other elements into a structure from the Materials Project or the Crystallography Open Database and relaxing it with the learned potential PET-OMat"}, "values": {"filled_shells": {"Cd 4d": {"electrons_per_atom": 10.0, "centre_eV": -9.38, "lower_mark_eV": -9.5, "upper_mark_eV": -9.2}, "Ga 4s": {"electrons_per_atom": 1.2, "centre_eV": -6.81, "lower_mark_eV": -11.9, "upper_mark_eV": -3.9}, "Ga 4p": {"electrons_per_atom": 1.9, "centre_eV": null, "lower_mark_eV": null, "upper_mark_eV": -1.3}, "Bi 6s": {"electrons_per_atom": 1.6, "centre_eV": -11.34, "lower_mark_eV": -12.3, "upper_mark_eV": -7.5}, "Bi 6p": {"electrons_per_atom": 3.3, "centre_eV": -2.96, "lower_mark_eV": -6.6, "upper_mark_eV": -1.1}, "S 3p": {"electrons_per_atom": 5.0, "centre_eV": -4.08, "lower_mark_eV": -6.5, "upper_mark_eV": -2.3}}, "states_at_the_fermi_level_per_eV_per_atom": 0.018, "mean_states_per_eV_per_atom_in_ranges_from_the_fermi_level": {"−1.5 to 0 eV": 0.27, "−0.3 to 0 eV": 0.034, "0 to 0.3 eV": 0.017, "0 to 1.5 eV": 0.21}, "shares_at_the_fermi_level_percent": {"Bi 6p": 70, "Ga 4p": 23, "Ga 4s": 2, "Bi 6s": 1, "S 3p": 1, "the rest": 3}, "states_at_the_fermi_level_per_eV_per_atom_of_its_element": {"Cd 4d": 0.0, "Ga 4s": 0.001, "Ga 4p": 0.011, "Bi 6s": 0.0, "Bi 6p": 0.031, "S 3p": 0.001}}, "ground_state": {"method": "r²SCAN+rVV10", "program": "our DFT code", "energy_above_hull_meV_per_atom": 23, "magnetic_order": "none"}, "notes_on_the_results": {"notes": ["Part of Ga 4p lies far down, among the s bands, which pull its lower mark down to −11.6 eV, and can pull its centre too, which comes out at −4.03 eV, so neither is given as a value.", "Within 1.5 eV of the Fermi level the density of states, per eV and atom and averaged over about 0.1 eV, is highest (0.71) at the upper end of that range. Within 1.5 eV of the Fermi level it is lowest (0.011) at +0.05 eV.", "The remaining notes are on the crystal's structure and ground state.", "The ground state's bands, in r²SCAN+rVV10, touch or overlap only slightly, and that functional can close a real gap."]}, "run_times": {"this_property": ["Our DFT code, r²SCAN+rVV10 single point with density of states (10 atoms, 9×9×9 k-mesh, 17×17×17 k-mesh for the density of states): 1.9 min on 16 vCPUs (AMD EPYC)."]}}